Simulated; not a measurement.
{"formula": "GaAlSb2", "space_group": "P-4m2", "property": "a dopant's or impurity's charge states, levels and formation energy", "of": {"defect": "N on Sb's site"}, "series": ["Guests on Sb's site in GaAlSb2 (P-4m2)", "N on Sb's site in different crystals"], "results": {"r²SCAN+rVV10": {"method": {"name": "r²SCAN+rVV10 supercell at one k-point, searched from several starting structures in PBEsol, corrected for its size, and set against HSE06's band edges, with the energies of the states that are stable or nearly so from a larger supercell of 96 atoms at four k-points", "program": "VASP 6.6.1 for the supercells and the alignment of the band edges, and our DFT code for the host's permittivities, gap in HSE06 and competing phases, with our own scripts for the search, the relaxations and the size correction", "known_error": "As it's run here, against 16 measured levels of s and p elements on a site (12 in Si or Ge), this method was 0.09 eV off on average, or 7% of the gap (34% at worst), where guessing mid-gap is 31% off. That passed our mark. It gave no value for 2 more. The tests of the method as it's run here weren't blind: the calculation, and our rules for which values count, were refined after results on those cases had been seen, though nothing was fitted to them. Formation energies were checked only for 8 interstitial 3d metals in Si, and were 0.43 eV (16%) from measured ones on average, and mostly too low.", "formation_energies": "They are VASP's, all raised by 0.20 eV, which is our DFT code's difference from it on single points at a charge of 0, each with its own elements. That is because VASP's PAW files here are lighter."}, "values": {"host_band_gap_in_HSE06_eV": 1.09, "stable_charges": [0, -1, -2], "transition_levels": [{"charges": "0/-1", "above_valence_band_eV": 1.04, "below_conduction_band_eV": 0.05}, {"charges": "-1/-2", "above_valence_band_eV": 1.08, "below_conduction_band_eV": 0.01}], "formation_energy_with_fermi_level_at_valence_band_top_eV": {"0": 3.71, "-1": 4.75, "-2": 5.83, "-3": 7.89}, "formation_energy_with_fermi_level_in_mid_gap_eV": 3.71, "growth_for_these_energies": {"favours_the_defect": "most", "chemical_potentials_from_elements_at_0_K_eV": {"N": -2.87, "Sb": 0.0}, "in_equilibrium_with": ["solid AlSb from the Materials Project", "solid AlN from the Materials Project"]}, "unpaired_electrons": {"0": 0, "-1": 1, "-2": 0}}, "bader_charges": {"method": "Bader's partition of r²SCAN+rVV10's density in our DFT code, on VASP's structures and spins, in units of e. They are usually much smaller than formal charges.", "by_the_cell's_charge": {"0": {"guest": -2.01, "atom_that_it_replaces": -1.12, "nearest_neighbours": [{"element": "Ga", "count": 2, "mean_charge": 0.66, "in_the_perfect_crystal": 0.4}, {"element": "Al", "count": 2, "mean_charge": 1.95, "in_the_perfect_crystal": 1.85}]}, "−1": {"guest": -2.03, "atom_that_it_replaces": -1.12, "nearest_neighbours": [{"element": "Ga", "count": 2, "mean_charge": 0.61, "in_the_perfect_crystal": 0.4}, {"element": "Al", "count": 2, "mean_charge": 1.94, "in_the_perfect_crystal": 1.85}]}, "−2": {"guest": -2.11, "atom_that_it_replaces": -1.12, "nearest_neighbours": [{"element": "Ga", "count": 1, "mean_charge": 0.78, "in_the_perfect_crystal": 0.4}, {"element": "Al", "count": 2, "mean_charge": 1.97, "in_the_perfect_crystal": 1.85}]}}}, "second_code": {"method": "Our DFT code repeated the stable states in r²SCAN+rVV10 as single points on VASP's structures and spins, with its own PAW files and its own energies of the elements. It then searched each for a lower electronic state, with the spin free and the atoms held. The structures, the band edges, any change in a larger supercell and any hydrogen-like estimate are taken from the first calculation, so those aren't checked.", "levels_above_valence_band": {"(0/−1)": {"VASP_eV": 1.04, "dft_eV": 1.05, "difference_as_percent_of_the_gap": 0.7}, "(−1/−2)": {"VASP_eV": 1.08, "dft_eV": 1.07, "difference_as_percent_of_the_gap": -0.9}}, "formation_energy_from_the_elements_in_mid_gap": {"dft_eV": 0.83, "difference_as_percent": 31.1}, "search_by_charge": {"0": "It found no state more than 0.05 eV lower.", "−1": "It found no state more than 0.05 eV lower.", "−2": "It found no state more than 0.05 eV lower."}}, "g0w0": {"method": "Our DFT code ran G₀W₀ from r²SCAN, without spin–orbit coupling, on the host's own cell, with a k-mesh of 5×5×3, and on the defect's closed shells, with the supercell's 48 sites and one k-point. A closed shell's quasiparticle gives the level with the atoms held, and our own code corrects that for the cell's size, taking its charge as a point. VASP's energy of the relaxation that follows is added where an electron leaves, and subtracted where one arrives. A level that takes several electrons at once is the mean of its steps. These levels weren't converged in the cell's size or checked against measurements, and a d or f level can depend strongly on the functional from which G₀W₀ starts.", "host's_gap_eV": 1.2, "levels": {"(0/−1)": {"r²SCAN+rVV10's_level_as_percent_of_HSE06's_gap": 95, "G₀W₀'s_level_above_its_valence_band_eV": 1.13, "as_percent_of_its_gap": 94, "steps": [{"from_charge": 0, "to_charge": -1, "G₀W₀'s_level_with_the_atoms_held_eV": 1.18, "r²SCAN+rVV10's_relaxation_energy_eV": 0.09, "change_in_a_larger_supercell_eV": 0.04}]}, "(−1/−2)": {"r²SCAN+rVV10's_level_as_percent_of_HSE06's_gap": 99, "G₀W₀'s_level_above_its_valence_band_eV": 1.1, "as_percent_of_its_gap": 91, "steps": [{"from_charge": -2, "to_charge": -1, "G₀W₀'s_level_with_the_atoms_held_eV": 0.54, "r²SCAN+rVV10's_relaxation_energy_eV": 0.48, "change_in_a_larger_supercell_eV": 0.07}]}}}}, "HSE06": {"method": {"name": "HSE06 supercell at one k-point, with the atoms relaxed from where r²SCAN+rVV10 left them after a search in PBEsol, and corrected for its size, with r²SCAN+rVV10's changes of energy in a larger supercell of 96 atoms at four k-points", "program": "Our DFT code, after the semilocal runs in VASP 6.6.1, with our own scripts for the search, the relaxations and the size correction", "known_error": "As it's run here, against 18 measured levels of s and p elements on a site (13 in Si or Ge), this method was 0.08 eV off on average, or 9% of the gap (36% at worst), and mostly too high, where guessing mid-gap is 32% off. That passed our mark. The tests of the method as it's run here weren't blind: the calculation, and our rules for which values count, were refined after results on those cases had been seen, though nothing was fitted to them."}, "values": {"host_band_gap_eV": 1.09, "stable_charges": [0, -2], "further_charges_may_be_stable": true, "transition_levels": [{"charges": "0/-2", "above_valence_band_eV": 1.06, "below_conduction_band_eV": 0.04}]}}, "DD-RSH-CAM": {"method": {"name": "DD-RSH-CAM supercell at one k-point, with the atoms relaxed from where r²SCAN+rVV10 left them after a search in PBEsol, and corrected for its size, with r²SCAN+rVV10's changes of energy in a larger supercell of 96 atoms at four k-points", "program": "Our DFT code, after the semilocal runs in VASP 6.6.1, with our own scripts for the search, the relaxations and the size correction", "known_error": "As it's run here, against 16 measured levels of s and p elements on a site (13 in Si or Ge), this method was 0.10 eV off on average, or 10% of the gap (42% at worst), and mostly too high, where guessing mid-gap is 31% off. That passed our mark. It gave no value for 2 more. The tests of the method as it's run here weren't blind: the calculation, and our rules for which values count, were refined after results on those cases had been seen, though nothing was fitted to them."}, "values": {"host_band_gap_eV": 1.16, "stable_charges": [0, -1, -2], "transition_levels": [{"charges": "0/-1", "above_valence_band_eV": 1.04, "below_conduction_band_eV": 0.12}, {"charges": "-1/-2", "above_valence_band_eV": 1.12, "below_conduction_band_eV": 0.04}]}}}, "formation_energy_from_the_elements_in_mid_gap": {"about": "The guest comes from its element at 0 K, and any atom that it replaces returns to its own, so no compound limits their chemical potentials. The Fermi level is in the middle of HSE06's gap, and each method has its own lowest charge there. The elements have r²SCAN's structures and magnetic orders in each method, but for weak moments and moves worth under 0.05 eV, and any change that r²SCAN found in a larger supercell is added in each. Unless it's noted otherwise, the r²SCAN and rev-vdW-DF2 values are VASP's, shifted by our DFT code's difference from it on single points in r²SCAN. The HSE06 value comes from the same code and supercells as its levels, with no dispersion forces. The rev-vdW-DF2 value comes from single points in VASP on r²SCAN's structures and spins, at each charge within 0.5 eV of the lowest in r²SCAN. HSE06's and rev-vdW-DF2's formation energies haven't been checked against measurements.", "r²SCAN+rVV10": {"program": "VASP, shifted towards our DFT code", "charge": 0, "energy_eV": 0.83}, "HSE06": {"program": "our DFT code", "charge": 0, "energy_eV": 1.19, "by_charge_with_fermi_level_at_valence_band_top_eV": {"0": 1.19, "−2": 3.31}}, "rev-vdW-DF2": {"program": "VASP, shifted towards our DFT code", "charge": 0, "energy_eV": 0.27}, "agreement": {"on_the_sign": "they agree", "spread_eV": 0.92, "spread_as_percent_of_the_mean_size": 121}}, "explaining_quantities": {"about": "These are for the first supercell, and the charges that came out stable, except those whose energy is only an estimate. Each functional relaxes from the last one's structure, and stops once it's predicted to gain under 8 meV more (16 in r²SCAN, after its first step), so distances may be a few hundredths of an Å off its own minimum, or still the last one's. One k-point can split bonds that should be equal, by as much as 6% for a soft centre in a narrow gap, and so a splitting of that size doesn't show a real distortion. A guest's move off its site may be false too. Orbitals are Kohn–Sham ones at the supercell's one k-point, which misses the band edges, and count from that functional's own valence-band top with no correction for the cell's charge, so they aren't transition levels. The nearest atoms needn't all be bonded.", "host_band_edges_on_r²SCAN+rVV10's_structure_with_the_mean_potentials_aligned": {"r²SCAN+rVV10": {"valence_band_top_eV": 0.0, "conduction_band_bottom_eV": 0.73}, "HSE06": {"valence_band_top_eV": -0.23, "conduction_band_bottom_eV": 0.86}}, "host_static_permittivity_in_r²SCAN_principal_values": [13.6, 13.6, 13.6], "r²SCAN+rVV10": {"moments_and_shares": "within VASP's atomic spheres", "nearest_atoms_of_the_replaced_atom_Å": {"Ga": [2.65, 2.65], "Al": [2.66, 2.66]}, "by_charge": {"0": {"no_atom_moved_in_this_functional": true, "nearest_atoms_Å": {"Al": [1.97, 1.97], "Ga": [2.15, 2.16]}, "guest_off_its_site_Å": 0.06, "largest_move_of_a_host_atom_Å": 0.67, "the_cell's_moment_μB": 0, "highest_filled_orbital": {"eV": -0.14, "percent_on_the_guest": 2}, "lowest_empty_orbital": {"eV": 0.74, "percent_on_the_guest": 10}}, "-1": {"no_atom_moved_in_this_functional": true, "nearest_atoms_Å": {"Al": [1.96, 1.96], "Ga": [2.13, 2.13]}, "guest_off_its_site_Å": 0.11, "largest_move_of_a_host_atom_Å": 0.65, "the_cell's_moment_μB": 1, "moment_on_the_guest_μB": 0.06, "highest_filled_orbital": {"eV": 0.62, "percent_on_the_guest": 10}, "lowest_empty_orbital": {"eV": 0.86, "percent_on_the_guest": 10}}, "-2": {"nearest_atoms_Å": {"Al": [1.84, 1.87], "Ga": [1.94, 3.08]}, "guest_off_its_site_Å": 0.8, "largest_move_of_a_host_atom_Å": 1.04, "the_cell's_moment_μB": 0, "highest_filled_orbital": {"eV": 0.04, "percent_on_the_guest": 4}, "lowest_empty_orbital": {"eV": 1.4, "percent_on_the_guest": 3}}}}, "HSE06": {"moments_and_shares": "Hirshfeld's and Voronoi's, in our DFT code", "nearest_atoms_of_the_replaced_atom_Å": {"Ga": [2.65, 2.65], "Al": [2.66, 2.66]}, "by_charge": {"0": {"nearest_atoms_Å": {"Al": [1.97, 1.97], "Ga": [2.16, 2.16]}, "guest_off_its_site_Å": 0.06, "largest_move_of_a_host_atom_Å": 0.66, "the_cell's_moment_μB": 0, "highest_filled_orbital": {"eV": -0.17, "percent_on_the_guest": 1}, "lowest_empty_orbital": {"eV": 1.12, "percent_on_the_guest": 8}}, "-2": {"nearest_atoms_Å": {"Al": [1.84, 1.86], "Ga": [1.93, 3.1]}, "guest_off_its_site_Å": 0.8, "largest_move_of_a_host_atom_Å": 1.05, "the_cell's_moment_μB": 0, "highest_filled_orbital": {"eV": 0.03, "percent_on_the_guest": 3}, "lowest_empty_orbital": {"eV": 1.75, "percent_on_the_guest": 2}}}}, "DD-RSH-CAM": {"moments_and_shares": "Hirshfeld's and Voronoi's, in our DFT code", "nearest_atoms_of_the_replaced_atom_Å": {"Al": [2.65, 2.65], "Ga": [2.66, 2.66]}, "by_charge": {"0": {"no_atom_moved_in_this_functional": true, "nearest_atoms_Å": {"Al": [1.96, 1.97], "Ga": [2.16, 2.17]}, "guest_off_its_site_Å": 0.06, "largest_move_of_a_host_atom_Å": 0.67, "the_cell's_moment_μB": 0, "highest_filled_orbital": {"eV": -0.16, "percent_on_the_guest": 1}, "lowest_empty_orbital": {"eV": 1.12, "percent_on_the_guest": 8}}, "-1": {"nearest_atoms_Å": {"Al": [1.95, 1.95], "Ga": [2.13, 2.14]}, "guest_off_its_site_Å": 0.11, "largest_move_of_a_host_atom_Å": 0.65, "the_cell's_moment_μB": 1, "moment_on_the_guest_μB": 0.08, "highest_filled_orbital": {"eV": 0.71, "percent_on_the_guest": 8}, "lowest_empty_orbital": {"eV": 1.22, "percent_on_the_guest": 7}}, "-2": {"nearest_atoms_Å": {"Al": [1.83, 1.86], "Ga": [1.93, 3.09]}, "guest_off_its_site_Å": 0.8, "largest_move_of_a_host_atom_Å": 1.06, "the_cell's_moment_μB": 0, "highest_filled_orbital": {"eV": 0.03, "percent_on_the_guest": 3}, "lowest_empty_orbital": {"eV": 1.76, "percent_on_the_guest": 2}}}}}, "structure": {"host": {"relaxed_in": "r²SCAN+rVV10", "relaxed_by": "our DFT code", "cell": {"a": 4.338, "c": 6.129}, "sites": [["Ga", "1a", 0, 0, 0], ["Al", "1c", 0.5, 0.5, 0.5], ["Sb", "2g", 0, 0.5, 0.2487]], "starting_structure": "an ordered model of a disordered alloy, made by putting other elements into a structure from the Materials Project or the Crystallography Open Database and relaxing it with the learned potential PET-OMat"}, "defect_in_r²SCAN+rVV10": {"supercell_vectors_Å": [[-4.338, -8.677, -6.129], [4.338, -8.677, 6.129], [-8.677, 4.338, 6.129]], "the_16_nearest_atoms_from_the_guest_by_charge_Å": {"0": [["Al", 1.64, -0.01, 1.09], ["Al", -1.63, 0.01, 1.11], ["Ga", -0.01, -1.75, -1.25], ["Ga", 0.01, 1.76, -1.25], ["Sb", 2.06, 2.08, 2.87], ["Sb", 2.06, -2.09, 2.87], ["Sb", -2.1, -2.06, 2.87], ["Sb", -2.1, 2.07, 2.87], ["Sb", 4.14, -0.04, -0.11], ["Sb", -4.17, 0.03, 0.01], ["Sb", -2.12, -2.06, -2.99], ["Sb", 2.08, 2.09, -3.0], ["Sb", 2.07, -2.1, -3.01], ["Sb", -2.1, 2.12, -2.99], ["Sb", -0.05, -4.25, -0.06], ["Sb", 0.04, 4.26, -0.05]], "-1": [["Al", 1.64, -0.02, 1.07], ["Al", -1.63, 0.01, 1.08], ["Ga", 0.0, 1.76, -1.2], ["Ga", 0.01, -1.76, -1.2], ["Sb", -2.1, 2.06, 2.84], ["Sb", 2.09, 2.07, 2.84], ["Sb", -2.1, -2.08, 2.83], ["Sb", 2.08, -2.1, 2.84], ["Sb", 4.14, -0.05, -0.14], ["Sb", -4.16, 0.02, -0.03], ["Sb", -2.07, -2.09, -3.02], ["Sb", 2.04, 2.1, -3.03], ["Sb", -2.06, 2.12, -3.02], ["Sb", 2.05, -2.13, -3.04], ["Sb", 0.04, 4.28, -0.11], ["Sb", -0.02, -4.29, -0.13]], "-2": [["Al", -1.56, 0.39, 0.9], ["Al", 1.6, 0.84, 0.47], ["Ga", 0.08, -1.3, -1.43], ["Ga", 0.79, 2.66, -1.35], ["Sb", 2.27, -1.3, 2.46], ["Sb", -2.0, -1.56, 2.7], ["Sb", 0.17, -3.73, -0.34], ["Sb", -1.91, -1.4, -3.27], ["Sb", -4.01, 0.67, -0.31], ["Sb", -1.89, 2.66, 2.51], ["Sb", 2.22, -1.41, -3.29], ["Sb", 2.25, 2.76, 2.47], ["Sb", 4.31, 0.63, -0.45], ["Al", -2.03, -3.74, 1.18], ["Ga", 0.23, -1.55, 4.17], ["Al", 2.38, -3.7, 1.26]]}}}, "notes": {"on all the methods": ["Charges from +2 to −4 were calculated, in a supercell of 48 atoms whose images lie 11.5 Å apart. There, at one mean-value k-point, away from Γ, VASP relaxed 68 defect structures with PBEsol, and then, with r²SCAN+rVV10, the best at each charge that the defect held. A relaxation stops, often at its first step in the second functional, once it is predicted to gain under 4 meV more in the first or 8 meV in the second (16 after its first step), and that gain is counted. One that runs out of steps may have up to 50 meV left. The size correction (after Kumagai and Oba) uses a static permittivity of 13.6. Of the structures in PBEsol, 28 began from random distortions, at charges of 0, −1 and −2. Where PBEsol left other forms near the best there, the lowest few were relaxed in r²SCAN+rVV10 too. Last, six in PBEsol began from the best structure of a nearby charge. That stage found no clearly lower state that is counted.", "An electron that might trap itself beside it wasn't sought.", "Only the nearest neighbours are listed, so longer bonds may be left out.", "Every value leaves out spin–orbit coupling, which in r²SCAN+rVV10 narrows the host's gap by 0.21 eV (28%).", "The host was relaxed with its symmetry kept. On a coarser k-mesh that both codes took, VASP's gap with the supercell's PAW files differs from our DFT code's in HSE06 by +0.032 eV (+2.9%), and in DD-RSH-CAM by +0.132 eV (+11.2%). The conduction-band bottom is set by our DFT code's gap, so depths below it from VASP's cells would change by as much against VASP's own.", "DD-RSH-CAM's share of exact exchange comes from the electronic permittivity in r²SCAN, and wasn't made self-consistent. Fitted to the screening in the random-phase approximation on r²SCAN's bands, its inverse range is 1.15 Å⁻¹.", "The search can still miss a lower structure. In 91 settled defects of a random sample, twelve further random starting structures at each charge that they held lowered the least energy at some Fermi level by over 0.1 eV in 11, in r²SCAN's first supercell. The median of those falls was 0.4 eV (17% of the gap), and the largest 1.9 eV. Counting unstable charges too, 27 of 424 states fell by over 0.1 eV. This record's values include no such further random structures.", "To scale any error here, 0.1 eV is 9.1% of this crystal's gap in HSE06. The tests and other runs of ours that the methods' notes cite mostly used earlier builds of the programs."], "on r²SCAN+rVV10": ["Aligned by the mean electrostatic potential, HSE06's valence-band top lies 0.23 eV below r²SCAN+rVV10's, and its conduction-band bottom 0.13 eV above r²SCAN+rVV10's, whose gap is 0.73 eV with the supercell's settings. Unless it is said below, a deep level stays put while those edges move, so its depth changes by that edge's shift.", "With r²SCAN+rVV10, VASP also relaxed the states that are stable or nearly so in a larger supercell, of 96 atoms whose images lie 15.0 Å apart, and corrected them likewise. That changed their energies by −0.05 eV at 0, −0.02 eV at −1 and +0.06 eV at −2. In that cell they and the perfect crystal were last relaxed with four k-points in place of one, which by itself changed their energies by up to 0.05 eV. The results include those changes, while the structures are the first cell's. Any other charge takes the change of the nearest one that was repeated. Counting from the valence-band top, the first cell alone gave (0/−2) at 1.01 eV.", "At a charge of 0, it has 2 Al at 1.97 Å and 2 Ga at 2.16 Å, where Sb had 2 Ga at 2.65 Å and 2 Al at 2.66 Å. At a charge of −1, with one unpaired electron and 54% of the atoms' spin on two Ga, one N and two Sb, it has 2 Al at 1.96 Å and 2 Ga at 2.13 Å, where Sb had 2 Ga at 2.65 Å and 2 Al at 2.66 Å. At a charge of −2, it has 2 Al at 1.85 Å and 1 Ga at 1.94 Å, where Sb had 2 Ga at 2.65 Å and 2 Al at 2.66 Å (of which 1 Ga is now 3.08 Å away), and lies 0.8 Å off the site, and one Al atom has moved 1.0 Å towards the defect's site.", "These energies put the crystal 4 meV per atom above its competing phases of other formulas, which is within the functional's error, so it is taken as level with them, which narrows the chemical potentials' range or fixes them.", "That near the conduction-band bottom, and at so high a charge, (−1/−2) may not lie in the gap at all, given the error of the correction for the cell's size.", "With the Fermi level at the valence-band top, the formation energy is 6.21 eV at a charge of +2 and 10.22 eV at −4. By these runs those charges are never stable, and in a larger cell the defect may not keep them.", "N₂ is taken as no richer than at 1000 K and 1 bar, and all else is at 0 K.", "At a charge of −3, where it isn't stable, the last carriers may be the band's own, which only so small a cell holds near the defect. The size correction reaches 1.5 eV in the first supercell, so the energy at a charge of −3 is less sure. The level (0/−1) lies inside r²SCAN's own conduction band, and would leave the gap if it moved with that edge to HSE06's. The level (−1/−2) lies inside r²SCAN's own conduction band, and would leave the gap if it moved with that edge to HSE06's. The charge −1 is stable by only 0.02 eV, which is within this method's error, so it may not be stable at all.", "The chemical potentials rest on energies at 0 K in r²SCAN+rVV10, by our DFT code, of the elements, the host and any competing phases, each relaxed within its symmetry and searched for lower magnetic states in small cells. Those phases were picked from lists of known and predicted crystals by earlier calculations and learned potentials' estimates, so one may have been missed. Unmeasured cells that seem to be only the host with a little of the guest weren't counted.", "The formation energy depends only on the difference between the two chemical potentials, and other pairs may give the same."], "on HSE06": ["Our DFT code then relaxed the perfect cell and six of the defect's structures in HSE06, on the same lattice but without dispersion forces. The perfect cell's atoms moved by up to 0.01 Å, which gained 0.00 eV, and the defect's structures were given the same moves beforehand. The valence-band top and the gap of 1.09 eV are HSE06's by our DFT code for the crystal's own cell, whose atoms were relaxed likewise, but on a k-mesh and with its symmetry kept. That hardly changed the gap.", "At each structure's end our DFT code searched for a lower electronic state, with the net spin free. The atoms were held in that search, so it can miss a state that is lower only once they have moved. For the states that count it found none more than 0.03 eV lower.", "With r²SCAN+rVV10, VASP also relaxed the states that are stable or nearly so in a larger supercell, of 96 atoms whose images lie 15.0 Å apart, and corrected them likewise. That changed their energies by −0.05 eV at 0, −0.02 eV at −1 and +0.06 eV at −2. In that cell they and the perfect crystal were last relaxed with four k-points in place of one, which by itself changed their energies by up to 0.05 eV. HSE06 wasn't run in that cell, and its energies at those charges are given the same changes. Any other charge takes the change of the nearest one that was repeated.", "As the Fermi level rises through the gap, the defect's charge goes from 0 to −2. (0/−2) lies 1.06 eV above the valence-band top and 0.04 eV below the conduction-band bottom. It takes more than one electron at once, but there the charge −1 lies 0.02 eV higher, so near that a negative U isn't shown. No positive state was found to be stable in the gap.", "Counting from the valence-band top, the study from r²SCAN+rVV10's energies, in the same gap, has (0/−1) at 1.04 eV; (−1/−2) at 1.08 eV.", "At a charge of 0, it has 2 Al at 1.97 Å and 2 Ga at 2.16 Å, where Sb had 2 Ga at 2.65 Å and 2 Al at 2.66 Å. At a charge of −2, it has 2 Al at 1.85 Å and 1 Ga at 1.93 Å, where Sb had 2 Ga at 2.65 Å and 2 Al at 2.66 Å (of which 1 Ga is now 3.10 Å away), and lies 0.8 Å off the site, and one Al atom has moved 1.1 Å towards the defect's site.", "The defect's own relaxation in HSE06 gained 0.01 eV at +2, 0.00 eV at 0, 0.01 eV at −1, 0.01 eV at −2, 0.05 eV at −3 and 0.01 eV at −4.", "That near the conduction-band bottom, and at so high a charge, (0/−2) may not lie in the gap at all, given the error of the correction for the cell's size."], "on DD-RSH-CAM": ["Our DFT code then relaxed the perfect cell and six of the defect's structures in DD-RSH-CAM, on the same lattice but without dispersion forces. The perfect cell's atoms moved by up to 0.02 Å, which gained 0.02 eV, and the defect's structures were given the same moves beforehand. The valence-band top and the gap of 1.16 eV are DD-RSH-CAM's by our DFT code for the crystal's own cell, whose atoms were relaxed likewise, but on a k-mesh and with its symmetry kept. That narrowed the gap by 0.01 eV. DD-RSH-CAM's share of exact exchange falls from 100% at short range to 8% at long range, which is the inverse of the crystal's electronic permittivity, and is half way between at 0.4 Å.", "At each structure's end our DFT code searched for a lower electronic state, with the net spin free. The atoms were held in that search, so it can miss a state that is lower only once they have moved. For the states that count it found none more than 0.03 eV lower.", "With r²SCAN+rVV10, VASP also relaxed the states that are stable or nearly so in a larger supercell, of 96 atoms whose images lie 15.0 Å apart, and corrected them likewise. That changed their energies by −0.05 eV at 0, −0.02 eV at −1 and +0.06 eV at −2. In that cell they and the perfect crystal were last relaxed with four k-points in place of one, which by itself changed their energies by up to 0.05 eV. DD-RSH-CAM wasn't run in that cell, and its energies at those charges are given the same changes. Any other charge takes the change of the nearest one that was repeated.", "As the Fermi level rises through the gap, the defect's charge goes from 0 to −1, then −2. (0/−1) lies 1.04 eV above the valence-band top and 0.12 eV below the conduction-band bottom. (−1/−2) lies 1.12 eV above the valence-band top and 0.04 eV below the conduction-band bottom. No positive state was found to be stable in the gap.", "Counting from the valence-band top, the study from r²SCAN+rVV10's energies, in HSE06's gap of 1.1 eV, has (0/−1) at 1.04 eV; (−1/−2) at 1.08 eV. That puts (0/−1) 0.05 eV and (−1/−2) 0.01 eV below HSE06's conduction-band bottom.", "At a charge of 0, it has 2 Al at 1.97 Å and 2 Ga at 2.16 Å, where Sb had 2 Al at 2.65 Å and 2 Ga at 2.66 Å. At a charge of −1, with one unpaired electron and 52% of the atoms' spin on two Ga, one N, two Sb and two Al, it has 2 Al at 1.95 Å and 2 Ga at 2.13 Å, where Sb had 2 Al at 2.65 Å and 2 Ga at 2.66 Å. At a charge of −2, it has 2 Al at 1.83 to 1.86 Å and 1 Ga at 1.93 Å, where Sb had 2 Al at 2.65 Å and 2 Ga at 2.66 Å (of which 1 Ga is now 3.09 Å away), and lies 0.8 Å off the site, and one Al atom has moved 1.1 Å towards the defect's site.", "The defect's own relaxation in DD-RSH-CAM gained 0.01 eV at +2, 0.00 eV at 0, 0.01 eV at −1, 0.02 eV at −2, 0.05 eV at −3 and 0.02 eV at −4.", "That near the conduction-band bottom, and at so high a charge, (−1/−2) may not lie in the gap at all, given the error of the correction for the cell's size.", "The charge −1 is stable by only 0.04 eV, which is within this method's error, so it may not be stable at all."]}, "run_times": ["HSE06 single point, with a search for lower states, in our DFT code (48 atoms): 267 s on 8 vCPUs (AMD EPYC).", "HSE06 relaxation, with a search for lower states, in our DFT code, 7 runs (48 atoms): 243 to 1,323 s each on 8 vCPUs (AMD EPYC, Intel Xeon).", "HSE06 band edges of the host in our DFT code, 2 runs (4 atoms): 11 to 14 s each on 16 vCPUs (AMD EPYC).", "HSE06 relaxation of the host's own cell in our DFT code (4 atoms): 20 s on 8 vCPUs (Intel Xeon).", "DD-RSH-CAM single point, with a search for lower states, in our DFT code (48 atoms): 380 s on 8 vCPUs (AMD EPYC).", "DD-RSH-CAM relaxation, with a search for lower states, in our DFT code, 7 runs (48 atoms): 306 to 1,400 s each on 8 vCPUs (AMD EPYC).", "DD-RSH-CAM band edges of the host in our DFT code, 2 runs (4 atoms): 18 to 22 s each on 16 vCPUs (AMD EPYC, Intel Xeon).", "DD-RSH-CAM relaxation of the host's own cell in our DFT code (4 atoms): 11 s on 8 vCPUs (AMD EPYC).", "HSE06 single point of a reference in our DFT code, 2 runs (2 atoms): 8 to 39 s each on 8 vCPUs (AMD EPYC).", "r²SCAN+rVV10 single point, with a search for lower states, in our DFT code, 4 runs (48 atoms): 44 to 246 s each on 8 vCPUs (AMD EPYC, Intel Xeon).", "r²SCAN+rVV10 single point of a reference in our DFT code, 2 runs (2 atoms): 3 to 4 s each on 8 vCPUs (AMD EPYC).", "G₀W₀ of the host in our DFT code (4 atoms): 16 s on 16 vCPUs (AMD EPYC).", "G₀W₀ of a doped supercell in our DFT code, 2 runs (48 atoms): 68 to 75 s each on 16 vCPUs (AMD EPYC)."]}